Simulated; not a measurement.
{"formula": "Mg5Ga2Sn", "space_group": "I4/mcm", "property": "Mössbauer parameters", "of": {"nucleus": "119Sn"}, "method": {"name": "r²SCAN", "program": "dft", "known_error": "In our tests its isomer shifts missed 27 measured ones by 0.12 mm/s on average, and its splittings were typically a quarter off, and too large for tin(II)."}, "notes": ["The parameters are for atoms at rest. Velocities are for the γ ray of 23.87 keV. The splitting has the sign of eQVzz, for the excited level's tabulated quadrupole moment Q of −132 mb (Stone, IAEA, INDC(NDS)-0833, 2021).", "The isomer shift is against CaSnO₃ or SnO₂, from the density at the nucleus by a straight line that is fitted to the measured shifts of 27 sites. How well it ranks similar crystals hasn't been tested.", "Spin–orbit coupling is left out, which can move the gradients at and beside Sn. In our tests it moved some heavy elements' by next to nothing, and Bi's in Bi₂Se₃ by over half."], "structure": {"cell": {"a": 7.097, "c": 13.596}, "sites": [["Mg", "4c", 0, 0, 0], ["Mg", "16l", 0.1701, 0.6701, 0.14], ["Ga", "8h", 0.3733, 0.8733, 0], ["Sn", "4a", 0, 0, 0.25]], "relaxed_in": "r²SCAN", "starting_structure": "a calculated one from the Alexandria database"}, "values": {"sites": {"Sn": {"isomer_shift_mm_per_s": 2.09, "quadrupole_splitting_mm_per_s": -0.2, "Vzz_1e21_V_per_m2": 2.4, "asymmetry": 0, "Vzz_axis": "along c"}}}, "ground_state": {"method": "r²SCAN", "program": "dft", "energy_above_hull_meV_per_atom": 60, "magnetic_order": "none"}, "notes_on_the_results": {"notes": ["At Sn, a coarser mesh of k-points changes the quadrupole splitting by 0.03 mm/s.", "By Löwdin's projections, Sn's valence shell holds 1.77 s and 4.16 p electrons, of which the p orbital along the axis of Vzz holds 1.35 electrons, and the two across it 1.40 each on average. These counts move charge from anions to cations, so they compare only between sites with like neighbours, and to about 0.03 electron. In our tests an imbalance of under 0.2 electron followed the gradient poorly. In a few test crystals an s electron was worth about +3.6 mm/s of shift, and a p electron −0.4."]}, "run_times": {"this_property": ["r²SCAN single point with electric field gradients (16 atoms, 600 k-points): 13 s on 16 vCPUs (AMD EPYC).", "r²SCAN single point with electric field gradients (16 atoms, 245 k-points): 24 s on 4 vCPUs (Intel Xeon).", "r²SCAN single point (16 atoms, 245 k-points): 36 s on 4 vCPUs (Intel Xeon).", "Together these used 7.5 vCPU-minutes."]}}